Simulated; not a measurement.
{"formula": "BaCaAu5Si2", "space_group": "P4/mmm", "property": "Bader charges", "method": {"name": "r²SCAN, with Bader's analysis of the density", "program": "our DFT code", "known_error": "In our tests on over 100 crystals, our DFT code's and VASP's mean charges of an element differed by 0.01 e in the median, and by about 0.3 e at most, in perchlorates, where our DFT code's match a calculation with all the electrons."}, "notes": ["Sites are numbered by element in the order of the structure's list, and are given only where an element's atoms differ by 0.05 e or more.", "A Bader charge is not an oxidation state: in a salt it's usually smaller, and in an alloy it also counts how the atoms share the space.", "Our own script averages the atoms' charges, and gives any maximum of the density on a bond between two like atoms of a non-metal or metalloid to those atoms.", "Electrons between the atoms, as in an electride, count as an atom's unless the density has a maximum there.", "The values leave out spin–orbit coupling."], "structure": {"cell": {"a": 4.759, "c": 9.63}, "sites": [["Ba", "1a", 0, 0, 0], ["Ca", "1b", 0, 0, 0.5], ["Au", "1c", 0.5, 0.5, 0], ["Au", "4i", 0, 0.5, 0.3041], ["Si", "2h", 0.5, 0.5, 0.2507]], "relaxed_in": "r²SCAN", "starting_structure": "a calculated one from the Alexandria database"}, "values": {"mean_charges_e": {"Ba": 1.43, "Ca": 1.46, "Au": -0.97, "Si": 0.97}, "charges_of_unlike_sites_e": {"Au1": -1.14, "Au2": -0.93}, "mean_basin_volumes_Å3": {"Ba": 27.6, "Ca": 13.6, "Au": 30.1, "Si": 13.3}}, "ground_state": {"method": "r²SCAN", "program": "our DFT code", "energy_above_hull_meV_per_atom": 87, "magnetic_order": "none"}, "run_times": {"this_property": ["Our DFT code, r²SCAN single point with Bader charges (9 atoms, 432 k-points): 39 s on 4 vCPUs (Intel Xeon)."]}}